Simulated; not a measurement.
{"formula": "NaSbBr4", "space_group": "C2/c", "property": "refractive index and optical absorption", "method": {"name": "r²SCAN+rVV10 by independent particles, moved to HSE06's gap, without excitons, local fields, phonons or spin–orbit coupling", "program": "dft", "known_error": "In our tests on 54 crystals with direct gaps over 1.2 eV, it missed the refractive index measured below the gap by 3% on average, while Abbe numbers were about a quarter too high, and absorption near the edge was often only half the measured."}, "notes": ["Local fields would lower the index and the absorption most for light polarised perpendicular to its layers. In our tests on four layered semiconductors, that index less the one within the layers was 0.2 to 0.6 too high, so a large birefringence may be half the real one, and a small one many times too small or of the wrong sign. If p, d or f levels of Sb form a band edge, spin–orbit coupling mixes them, which can shrink the spread between polarisations.", "The onsets share the error of HSE06's gap. In our tests on 31 oxides and halides of Zn, Cd, Ga, In, Ge, Sn or Sb, HSE06's gap was nearly always narrower than the measured one, by 0.55 eV on average.", "Coordinates of k are in the reciprocal axes of the conventional cell.", "The remaining notes are on the crystal's structure and ground state.", "The gap of a halide in r²SCAN+rVV10 is typically 25 to 35% too narrow, by our tests.", "With spin–orbit coupling a gap in r²SCAN+rVV10 is usually too narrow, so it needn't be nearer the real one than the gap without."], "caution": "Some of these results are doubtful; see the notes after them.", "values": {"refractive_index_at_long_wavelengths": 2.13, "electronic_permittivity": 4.52, "refractive_index_at_589_nm": 2.25, "refractive_index_at_589_nm_by_polarisation": {"along b": 2.19, "along a": 2.24, "perpendicular to the ab plane": 2.32}, "birefringence_at_long_wavelengths": 0.09, "birefringence_at_589_nm": 0.128, "abbe_number": 11, "onset_of_direct_absorption_at_1_per_μm_eV": 3.43, "onset_above_band_gap_eV": 0.01, "onset_of_direct_absorption_at_10_per_μm_eV": 3.72, "direct_absorption_at_589_nm_per_μm": 0, "efficiency_of_an_ideal_solar_cell_0.5_μm_thick_by_direct_absorption_percent": 1.5}, "structure": {"cell": {"a": 8.45, "b": 15.693, "c": 7.071, "beta": 125.51}, "sites": [["Na", "4e", 0, 0.0855, 0.25], ["Sb", "4e", 0, 0.5815, 0.25], ["Br", "8f", 0.206, 0.305, 0.7177], ["Br", "8f", 0.2362, 0.0597, 0.7614]], "relaxed_in": "r²SCAN+rVV10", "starting_structure": "a calculated one from the Alexandria database"}, "ground_state": {"method": "r²SCAN+rVV10", "program": "dft", "energy_above_hull_meV_per_atom": 19, "magnetic_order": "none"}, "notes_on_the_results": {"notes": ["Every transition is moved up by 0.46 eV, which makes the least direct gap 3.42 eV, as in HSE06. That is also its band gap.", "The transition across r²SCAN+rVV10's least direct gap, at a point near k = (0.25, 1, 0.09), is allowed: its Kane energy 2|p|²/m is 1.09 eV, as a mean over polarisations.", "Some polarisation reaches 1 per μm at 3.42 eV, and at 3.66 eV all of them do, a spread of 0.23 eV. The first polarisation lies at 61° from a and the last along b, 90° apart.", "Up to 10 eV, the mean ε₂, smoothed by 0.1 eV, has peaks of 6.5 at 4.5 eV, 6.8 at 5.6 eV and 2.5 at 7.9 eV.", "Spin–orbit coupling, which is left out, narrows the least direct gap by 0.14 eV, and may move the onsets by as much."]}, "run_times": {"this_property": ["HSE06 single point with band energies (12 atoms, 36 k-points, bands at 7 k-points): 14 s on 16 vCPUs (AMD EPYC).", "r²SCAN+rVV10 single point with independent-particle optics (12 atoms, 45 k-points, 119 bands, k·p interpolation between the k-points): 2.0 min on 4 vCPUs (Intel Xeon).", "r²SCAN+rVV10 single point with independent-particle optics (12 atoms, 45 k-points, 1 k-point for the optics, 28 empty bands): 51 s on 4 vCPUs (Intel Xeon).", "Together these used 15 vCPU-minutes."]}}